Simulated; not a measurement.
{"formula": "MnCr2IrO8", "space_group": "Cmmm", "property": "optical response and colour of a metal", "method": {"name": "r²SCAN+U (U = 1.7 eV on Mn and 1 eV on Cr)", "program": "dft", "known_error": "In our tests on 21 metals, its reflectance near 633 nm missed the measured one by 4 percentage points in the median, but by 19 to 28 in copper, TiN and AuAl₂, and in an earlier test by 38 in VN."}, "notes": ["The spectrum is that of independent particles, without local fields or spin–orbit coupling. The free electrons' damping isn't calculated, but taken as 0.1 eV. The transitions between bands are smeared by 0.1 eV, and their lifetimes, which would smooth peaks and dips, are left out.", "A reflectance is a flat surface's at normal incidence, and the colour is that of its mirror reflection in daylight. They and ε are means over polarisations. The film is free-standing and has that mean ε, and the sunlight is AM1.5G. The sphere is far smaller than the wavelength, and a value for a range is a mean over photon energy.", "These are the figures of the magnetic order that is given, and can change much with that order. The plasma energy and colour can be far off if the moments are false.", "The lowest plasmon is taken as the first energy at which ε₁ rises through zero with an ε₂ under 2, or under 5 if that zero is sharp. The strongest peak of energy loss can lie far higher. Over 8 eV ε₁ often grazes zero, so the plasmon can be many eV wide, and another zero could have counted. Its energy hasn't been tested against measurement.", "The remaining notes are on the crystal's structure and ground state.", "The magnetic orders were compared without spin–orbit coupling, which is strong on Ir, and can change which is lowest.", "r²SCAN+U can choose the wrong magnetic order, or give one to a crystal that really has none."], "caution": "The crystal's structure or ground state is in some doubt; see the notes after the results.", "structure": {"cell": {"a": 6.286, "b": 6.317, "c": 5.942}, "sites": [["Mn", "2a", 0, 0, 0], ["Cr", "4l", 0, 0.5, 0.2454], ["Ir", "2d", 0, 0, 0.5], ["O", "4g", 0.3035, 0, 0], ["O", "4h", 0.3072, 0, 0.5], ["O", "8n", 0, 0.1948, 0.2434]], "relaxed_in": "r²SCAN+U (U = 1.7 eV on Mn and 1 eV on Cr)", "starting_structure": "a calculated one from the Alexandria database"}, "values": {"unscreened_plasma_energy_of_free_electrons_eV": 1.49, "least_unscreened_plasma_energy_over_polarisations_eV": 0.92, "polarisation_of_plasmon_and_onset": "along c", "lowest_plasmon_eV": 11.4, "interband_onset_eV": null, "reflectance_percent": {"450 nm": 26, "550 nm": 25, "633 nm": 29, "650 nm": 29}, "permittivity_at_633_nm": {"ε1": 5.3, "ε2": 6.3}, "interband_ε2": {"0.5 eV": 15, "0.75 eV": 6.1, "1 eV": 5.9, "1.25 eV": 9.8, "1.5 eV": 8.0, "2 eV": 6.2, "3 eV": 4.3, "5 eV": 6.2}, "colour_CIELAB": {"L*": 58, "a*": 2, "b*": 1, "C*": 3}, "sunlight_absorbed_by_an_opaque_piece_percent": 69, "daylight_through_a_10_nm_film_percent": 55, "width_of_hyperbolic_range_eV": 0.0, "absorption_of_a_small_sphere_in_water_um2_per_um3": {"400 to 700 nm": 14, "700 to 1350 nm": 7.0}, "mean_interband_ε2_from_800_to_2500_nm": 7.9}, "ground_state": {"method": "r²SCAN+U", "program": "dft", "energy_above_hull_meV_per_atom": 5, "magnetic_order": "ferrimagnetic", "kind_of_order_is_decided_in_this_method": false}, "notes_on_the_results": {"notes": ["The free electrons' plasma energy is 1.49 eV (0.9 along a, 1.6 along b and 1.8 along c). The plasmon is given for light polarised along c, where the crystal conducts best. That polarisation's ε₁ first rises through zero at 0.64 eV, but with an ε₂ of 4.8 that is too damped to count as a plasmon. With such a loss a zero counts only if its width is under a fifth of its energy, and this one's width is 0.21 eV, which depends on the assumed damping. The lowest zero that is sharp, or has little loss, is the plasmon at 11.40 eV.", "Up to 8 eV, the mean ε₂ of the transitions between bands has local peaks of 10 at 1.3 eV and 7.0 at 5.3 eV. For light polarised along c, the ε₂ of the transitions between bands is already over 1 at 0.3 eV, the lowest energy that is looked at, so no onset is given. A clear window, in which it stays under 1 just above the plasmon, is looked for only where the plasmon lies under 5 eV.", "At 633 nm, depending on the polarisation, it reflects 30% along a, 23% along b and 33% along c, a contrast of 9 points by the unrounded values.", "Between 0.5 and 5 eV, a small sphere of it in water absorbs with its most prominent peak at 2.96 eV, where its cross-section for each volume is 19 μm² per μm³ and ε is 2.7 + 6.6i for the polarisation that absorbs most. By 5 eV that cross-section has risen further, to 32. The sphere's plasmon needs ε₁ near −3.5 and a small ε₂.", "From 7.30 eV to 8 eV, the highest that is looked at, ε₁ is negative for one polarisation and positive for another, and that is the widest of several such stretches. But to count as hyperbolic it has to be larger in size than ε₂ in both, and no such range is 0.05 eV wide. Within that stretch it comes nearest at 7.76 eV, where ε is −0.59 + 4.4i along a, 0.44 + 3.9i along b and 0.36 + 6.7i along c.", "The remaining notes are on the crystal's structure and ground state.", "The magnetic order is undecided, since the lowest states are too close to rank with confidence.", "The crystal comes out as a metal with its U, which suits insulators: a U favours moments, and an order of charges or orbitals that would open a gap can be missed."]}, "run_times": {"this_property": ["r²SCAN+U single point with independent-particle optics (12 atoms, 720 k-points, 180-point k-mesh for the optics, 119 bands, k·p interpolation between the k-points, spin-polarised): 49 s on 16 vCPUs (AMD EPYC)."]}}